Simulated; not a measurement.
{"formula": "LiMnBO3", "space_group": "P-6", "property": "electric field gradients and quadrupole couplings", "method": {"name": "r²SCAN+U (U = 1.7 eV on Mn)", "program": "dft", "known_error": "In our tests on 74 crystals, none a known magnet or with a U, 83 quadrupole couplings lay typically 10% from the measured ones, but small ones can be far off, and in four salts with nearly degenerate d orbitals Fe's Mössbauer splittings were mostly 1.6 to 3 times too large."}, "notes": ["The gradients are for atoms at rest. Vzz is the tensor's principal value of largest size. A coupling is the size of eQVzz/h, for the isotope's tabulated quadrupole moment Q (Stone, IAEA, INDC(NDS)-0833, 2021). A site's number counts its element's sites in the structure's order.", "The gradients are those of the magnetic state, whose order, uneven filling of the orbitals or slight distortion can give a site a gradient or an asymmetry that the structure's symmetry forbids. Where it makes a site's atoms differ, the largest is given. An NQR line leaves out the hyperfine field of that order, which would split it.", "The remaining notes are on the crystal's structure and ground state.", "In our tests on oxides of divalent Mn or Ni, the gap in r²SCAN with a U was mostly too narrow, by up to 1.8 eV.", "r²SCAN+U can choose the wrong magnetic order, or give one to a crystal that really has none."], "structure": {"cell": {"a": 8.17, "c": 3.132}, "sites": [["Li", "3j", 0.3666, 0.049, 0], ["Mn", "3k", 0.0369, 0.6927, 0.5], ["B", "1a", 0, 0, 0], ["B", "1c", "1/3", "2/3", 0], ["B", "1f", "2/3", "1/3", 0.5], ["O", "3j", 0.0894, 0.8949, 0], ["O", "3j", 0.1388, 0.5833, 0], ["O", "3k", 0.4724, 0.2165, 0.5]], "relaxed_in": "r²SCAN+U (U = 1.7 eV on Mn)", "starting_structure": "a measured one from the Crystallography Open Database"}, "values": {"sites": {"Li": {"Vzz_1e21_V_per_m2": -0.059, "asymmetry": 0.69, "isotope": "7Li", "quadrupole_coupling_size_MHz": 0.057, "highest_NQR_line_MHz": 0.031}, "Mn": {"Vzz_1e21_V_per_m2": -2.14, "asymmetry": 0.67, "isotope": "55Mn", "quadrupole_coupling_size_MHz": 17.1, "highest_NQR_line_MHz": 4.78}, "B1": {"Vzz_1e21_V_per_m2": 2.83, "asymmetry": 0.0, "Vzz_axis": "along c", "isotope": "11B", "quadrupole_coupling_size_MHz": 2.78, "highest_NQR_line_MHz": 1.39}, "B2": {"Vzz_1e21_V_per_m2": 2.77, "asymmetry": 0.0, "Vzz_axis": "along c", "isotope": "11B", "quadrupole_coupling_size_MHz": 2.72, "highest_NQR_line_MHz": 1.36}, "B3": {"Vzz_1e21_V_per_m2": 2.7, "asymmetry": 0.0, "Vzz_axis": "along c", "isotope": "11B", "quadrupole_coupling_size_MHz": 2.65, "highest_NQR_line_MHz": 1.33}, "O1": {"Vzz_1e21_V_per_m2": -6.37, "asymmetry": 0.51, "isotope": "17O", "quadrupole_coupling_size_MHz": 3.94, "highest_NQR_line_MHz": 1.13}, "O2": {"Vzz_1e21_V_per_m2": -7.01, "asymmetry": 0.48, "isotope": "17O", "quadrupole_coupling_size_MHz": 4.34, "highest_NQR_line_MHz": 1.25}, "O3": {"Vzz_1e21_V_per_m2": 5.52, "asymmetry": 0.61, "isotope": "17O", "quadrupole_coupling_size_MHz": 3.42, "highest_NQR_line_MHz": 0.963}}}, "ground_state": {"method": "r²SCAN+U", "program": "dft", "energy_above_hull_meV_per_atom": 0, "magnetic_order": "antiferromagnetic"}, "notes_on_the_results": {"notes": ["By Löwdin's projections, B1's p orbital along the axis of Vzz holds 0.55 electrons, and the two across it 0.65 each on average; B2's p orbital along the axis of Vzz holds 0.57 electrons, and the two across it 0.65 each on average; B3's p orbital along the axis of Vzz holds 0.56 electrons, and the two across it 0.65 each on average. These counts move charge from anions to cations, so they compare only between sites with like neighbours, and to about 0.03 electron. In our tests an imbalance of under 0.2 electron followed the gradient poorly."]}, "run_times": {"this_property": ["r²SCAN+U single point with electric field gradients (36 atoms, 216 k-points, spin-polarised): 60 s on 16 vCPUs (AMD EPYC).", "r²SCAN+U single point (36 atoms, 216 k-points, spin-polarised): 94 s on 16 vCPUs (AMD EPYC).", "Together these used 41 vCPU-minutes."]}}